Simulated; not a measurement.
{"formula": "La3HfBi5", "space_group": "P6_3/mcm", "property": "plasma frequency and Fermi velocity", "method": {"name": "r²SCAN+rVV10", "program": "The DFT code and BoltzTraP2 26.3.1", "known_error": "In our tests on 28 metals, its plasma frequencies missed the measured ones by 13% in the median and were mostly too high, most of all in the magnets Fe and FeSn, at 1.7 and 2.6 times the measured."}, "notes": ["BoltzTraP2 interpolated the bands from 600 irreducible k-points. The sums over the Fermi surface are at 300 K, without spin–orbit coupling. The plasma frequency is Drude's, unscreened. All electrons are taken to have one mean free path λ, which isn't calculated. Correlations that make electrons heavier are left out."], "values": {"plasma_frequency_eV": 2.96, "rms_fermi_velocity_1e5_m_per_s": 5.34, "resistivity_times_mean_free_path_1e-16_ohm_m2": 38.5, "lowest_plasma_frequency_eV": 1.68, "highest_plasma_frequency_eV": 4.54, "resistivity_times_mean_free_path_along_best_axis_1e-16_ohm_m2": 19.7, "resistivity_times_mean_free_path_along_worst_axis_1e-16_ohm_m2": 73.2}, "structure": {"cell": {"a": 9.812, "c": 6.507}, "sites": [["La", "6g", 0.3811, 0, 0.25], ["Hf", "2b", 0, 0, 0], ["Bi", "4d", "1/3", "2/3", 0], ["Bi", "6g", 0.7416, 0, 0.25]], "relaxed_in": "r²SCAN+rVV10", "starting_structure": "a measured one from the Crystallography Open Database"}, "ground_state": {"method": "r²SCAN+rVV10", "program": "dft", "energy_above_hull_meV_per_atom": 0, "magnetic_order": "none"}, "notes_on_the_results": {"notes": ["The plasma frequency is 1.68 eV in the ab plane and 4.54 along c, with a root mean square of 2.96.", "The resistivity times λ is 73.2 × 10⁻¹⁶ Ω m² in the ab plane and 19.7 along c, with a harmonic mean of 38.5."]}, "run_times": {"this_property": ["r²SCAN+rVV10 single point with band energies, 9 runs (18 atoms, 96 k-points): from 16 s (bands at 20 k-points) to 1.8 min (bands at 600 k-points) on 16 vCPUs (AMD EPYC), summing to 8.0 min.", "BoltzTraP2, band interpolation and Boltzmann transport, 5 runs (18 atoms, 4 bands): from 3 s (20 irreducible k-points) to 5 s (600 irreducible k-points) on 4 vCPUs (AMD EPYC), summing to 18 s.", "Together these used 2.1 vCPU-hours."]}}